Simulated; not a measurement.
{"formula": "Cu4BrCl5", "space_group": "Pmmn", "property": "effective masses", "method": {"name": "r²SCAN without spin–orbit coupling or phonons, as the bare bands' conductivity masses, averaged over each edge's carriers at 300 K", "program": "The DFT code and BoltzTraP2 26.3.1", "known_error": "Our tests don't cover masses that fail their checks, or that are from a gap under 0.1 eV."}, "notes": ["Carrier masses, by BoltzTraP2 on the DFT code's bands in r²SCAN without spin–orbit coupling, whose gap is 0.10 eV. They are averaged over the carriers in all of a band edge's valleys at 300 K, with one relaxation time. Below, k is in the reciprocal axes of the conventional cell. The figures in these notes are only a guide, and aren't given as values.", "The remaining notes are on the crystal's structure and ground state.", "r²SCAN binds monovalent Cu in halides too weakly against divalent Cu and the metal, by 0.3 to 0.5 eV for each Cu atom in our tests against measurement. So it makes the real CuCl, CuBr and CuI unstable, and halides with less Cu too stable.", "r²SCAN can choose the wrong magnetic order, or give one to a crystal that really has none."], "caution": "Some of these results are doubtful; see the notes after them.", "structure": {"origin_choice": 2, "cell": {"a": 7.004, "b": 10.353, "c": 5.876}, "sites": [["Cu", "4e", 0.25, 0.0106, 0.0102], ["Cu", "4f", 0.5207, 0.25, 0.5247], ["Br", "2a", 0.25, 0.25, 0.2748], ["Cl", "2b", 0.25, 0.75, 0.7385], ["Cl", "8g", 0.0015, 0.5791, 0.2247]], "relaxed_in": "r²SCAN", "starting_structure": "a calculated one from the Alexandria database"}, "values": {"electron_mass_mₑ": null, "hole_mass_mₑ": null}, "ground_state": {"method": "r²SCAN", "program": "dft", "energy_above_hull_meV_per_atom": 16, "magnetic_order": "ferromagnetic"}, "notes_on_the_results": {"notes": ["Electrons, whose edge lies at a point near k = (0.35, 0.06, 0.5): 3.69 mₑ along a, 10.3 along b and 19.6 along c, with a harmonic mean of 7.17. Their density-of-states mass, that of one band with both spins which would hold as many carriers as all their valleys do, is 10.7 mₑ. At the edge's own wavevector, the next band of its spin lies 0.04 eV higher. Among the states within 0.1 eV of the edge, that vertical distance falls to zero. The other spin's edge lies about 2.84 eV higher.", "Holes, whose edge lies at a point near k = (0, 0.35, 0): 2.53 mₑ along a, 4.23 along b and 30.4 along c, with a harmonic mean of 4.51. Their density-of-states mass, that of one band with both spins which would hold as many carriers as all their valleys do, is 6.04 mₑ. At the edge's own wavevector, the next band of its spin lies 0.06 eV lower. Among the states within 0.1 eV of the edge, that vertical distance falls to zero. The other spin's edge lies about 0.15 eV lower.", "With a gap under 0.1 eV the masses are unsure, since a slight error in the levels could close it, or change a light mass greatly.", "The remaining notes are on the crystal's structure and ground state.", "Without a U, the gap in r²SCAN of a compound with moments on an open d shell can be several times too narrow."]}, "run_times": {"this_property": ["r²SCAN single point with band energies, 9 runs (20 atoms, 240 k-points, spin-polarised): from 51 s (bands at 2 k-points) to 2.7 min (bands at 160 k-points) on 16 vCPUs (Intel Xeon), summing to 14 min.", "BoltzTraP2, band interpolation and Boltzmann transport (20 atoms, 14 bands, 508 irreducible k-points): 15 s on 4 vCPUs (AMD EPYC).", "Together these used 3.9 vCPU-hours."]}}